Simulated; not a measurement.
{"formula": "LaRu2As2", "space_group": "I4/mmm", "property": "dilute substitutional solute", "of": {"solute": "Cu"}, "method": {"name": "r²SCAN supercell, relaxed in a fixed cell and corrected for its strain", "program": "dft", "known_error": "In pure non-magnetic metals, plain r²SCAN missed 22 measured heats of solution by 0.13 eV on average and up to 0.5, 32 changes of volume by 0.6 Å³ and up to 3.8, with transition metals' the worst, and 18 bindings with a vacancy by 0.07 eV and up to 0.2, and all three heats at saturation were 0.3 to 0.7 eV too high; no compound was checked."}, "notes": ["One atom of Cu took the place of one of Ru or As or La in a supercell of 50 atoms that repeats every 9.3 Å, and the atoms were relaxed in the fixed cell. Each of three unlike sites was calculated."], "caution": "Some of these results are doubtful; see the notes after them.", "structure": {"cell": {"a": 4.175, "c": 10.941}, "sites": [["La", "2a", 0, 0, 0], ["Ru", "4d", 0, 0.5, 0.25], ["As", "4e", 0, 0, 0.362]], "relaxed_in": "r²SCAN", "starting_structure": "a calculated one from the Materials Project"}, "values": {"replaces": "Ru", "heat_of_solution_from_its_element_eV": 1.06, "chemical_potential_of_the_replaced_atom_for_that_heat_from_its_element_eV": 0.0, "heat_of_solution_at_saturation_eV": 1.06, "change_of_volume_Å3_per_solute_atom": -1.3}, "ground_state": {"method": "r²SCAN", "program": "dft", "energy_above_hull_meV_per_atom": 8, "magnetic_order": "none"}, "notes_on_the_results": {"notes": ["Its heat of solution on Ru is 1.06 eV, counted from fcc Cu (space group Fm-3m). That is for the growth of the host that favours the solute most, with a chemical potential, counted from the element at 0 K, of 0.00 eV for Ru, in equilibrium with elemental Ru. The heat would be 1.23 eV on As and 1.36 eV on La, in the growth that favours each. None of the compounds of Cu that were calculated would form first in that growth, so the heat at saturation is the same. The higher the heat at saturation, the less dissolves.", "With the Cu on Ru, relaxing moves the nearest atoms: 4 As by 0.02 Å inwards on average. The Cu stays on the site, and as nearest neighbours has 4 As at 2.40 Å. By the cell's stress and the host's bulk modulus, each atom of Cu would shrink the crystal by 1.3 Å³, or 7% of a mean atom's volume. The Cu has next to no moment.", "On As the Cu would change the volume by −2.7 Å³, and has 1 As at 2.41 Å and 4 Ru at 2.57 Å. On La it would change the volume by −3.0 Å³, ends 1.25 Å off the site, and has 4 As at 2.53 to 2.98 Å and 2 Ru at 2.72 Å.", "No site between the atoms was calculated. Each cell was relaxed again after the Cu had been pushed 0.3 Å off its place, so that no symmetry could hold it. That lowered the cell's energy by 0.44 eV for the lone Cu on La, and the results above are for that form. A lower form may still have been missed. Zero-point motion and the entropy of vibrations are left out."]}, "run_times": {"this_property": ["Choice of a supercell: 3 s on 16 vCPUs (AMD EPYC).", "r²SCAN single point, 12 runs: from 28 s (5 atoms, 1,680 k-points) to 7.8 min (50 atoms, 168 k-points) on 16 vCPUs, summing to 33 min.", "r²SCAN relaxation in a fixed cell, 10 runs (50 atoms, 18 k-points): from 47 s (5 steps) to 2.7 min (7 steps) on 16 vCPUs (Intel Xeon), summing to 17 min.", "Together these used 13 vCPU-hours.", "Its runs, timed or not, include those on the perfect crystal, but not any shared ones behind its elements' energies and its competing phases."]}}